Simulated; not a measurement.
{"step": "RhCl(CO)* → Rh(CO)* + Cl*", "face": "Rh(211)", "about": "Part of a network of reactions for the thermal atomic layer deposition of Rh on itself. The slab was cut from the crystal at rev-vdW-DF2's lattice (a = 3.811 Å), and is 8.4 Å thick, with its lowest 50% of atoms held. It has (111) terraces three atoms wide, between (100) steps. In rev-vdW-DF2's tests of this slab with Cl, CO and an adatom, a finer k-mesh than the energies' moved an energy of adsorption by up to 0.02 eV (1.3%), a wider cell (where the site was the same) by 0.006 eV (0.4%), and more held layers by 0.03 eV (1.7%), where the percentages are of those energies' mean size. The clean slab has no moment in rev-vdW-DF2, but r²SCAN+rVV10 has a magnetic state that is 2 meV an atom lower, which isn't used.", "method": "Plane-wave PAW DFT in our DFT code. rev-vdW-DF2 made the structures and vibrations, from starts that learned potentials proposed, and r²SCAN+rVV10, optB88-vdW and RPBE are single points on those structures. optB88-vdW is close kin to rev-vdW-DF2, so their agreement shows little, and RPBE has no dispersion, so it binds large fragments too weakly. A star marks what is adsorbed. Each fragment is alone in its cell on a clean face, where a film that grows is crowded and rough. Energies are electronic, with no zero-point energy unless they say so. The slab is Rh72, with its lowest 36 atoms held, in a cell of 1.07 nm² by 25 Å, with a dipole correction. Its k-mesh is 2×2 shifted for structures and 3×3 for energies, which are extrapolated from a Gaussian smearing of 0.2 eV. Each energy had a search for lower electronic states. rev-vdW-DF2's also tested for a magnet, and the other methods have spin only where it found one. Wavenumbers are with the slab held still, so by the reduced mass the stretch of a bond to one of its atoms is too low, by up to about half where that atom is much the lighter. Reactants and products are each at their lowest found, and apart, from runs that aren't among those timed here. Atoms count as bonded within 1.22 times the sum of their covalent radii plus 0.1 Å, and hollows of different stacking aren't told apart.", "search": "The learned potential PET-MAD began 18 scans and 40 guesses with the bonds half made, and refined the lowest, which it also tried at 24 other places. Another learned potential climbed from 32 copies of the lowest tops. DFT tried 4 of the lowest paths, and a lower one may exist. Moves between sites and conformers are taken to be faster than the step. One calculator jumped between all these structures, which is the likely cause of any warning on its trajectory's energy.", "known_errors": ["Against 15 barriers of small molecules on Ru, Rh, Ir and NiAl, derived from measurements (three are those of functionals that match molecular beams, one of them RPBE), the mean absolute error was 0.41 eV (46% of the mean size) in rev-vdW-DF2, 0.50 (55%) in r²SCAN+rVV10, 0.35 (39%) in optB88-vdW and 0.16 (18%) in RPBE. On average rev-vdW-DF2 put the 7 from the gas 0.56 eV (77%) too low, the 5 splittings on the surface 0.29 eV (31%) too low and the 3 recombinations 0.28 eV (22%) too high. In rev-vdW-DF2, 29 differences between them of over 0.2 eV (0.87 on average) were 58% off, and 86% had the right sign. So rev-vdW-DF2 missed our pass mark (0.2 eV and 25%, with differences under 50% off and 85% right in sign). RPBE met it. Trends between faces are barely tested. No measured case had a halogen, a precursor or a large ligand, or was on Mo or a silicide.", "In all 26 whole reactions that were checked against tabulated enthalpies (of metal halides, carbonyls and RuO₄), all four methods put the way from the gaseous precursor to the film too far uphill, by a mean 1.6 to 1.9 eV a molecule (47% to 57% of the mean size). Their spread doesn't show this error, and how it's shared among the steps is unknown.", "A random 162 steps were searched again on PET-MAD alone, about three times as hard and from another seed. In rev-vdW-DF2 its top was over 0.1 eV lower (about 14% of a typical barrier) in 24, and that much higher in 11. Only 10 of the lower ones were converged saddles that lead to the products, and those were at most 0.5 eV lower.", "As a test of the program alone, VASP made r²SCAN+rVV10 single points on the same structures for 1099 steps of smaller fragments without spin. Its barriers differed from our DFT code's by a mean 0.004 eV (0.6% of their mean size), and by at most 0.03."], "outcome": "The top is a saddle that was converged on DFT's forces, with a negative curvature along its mode. DFT relaxations from its two sides gave the structures before and after it. Those could stop at 0.05 eV/Å, so either may be a shelf and no true minimum.", "top_above_the_reactants_eV": {"rev-vdW-DF2": 0.21, "r²SCAN+rVV10": 0.26, "optB88-vdW": 0.15, "RPBE": 0.08, "range": "0.18 eV, 103% of their mean size (0.11 eV without RPBE)"}, "reaction_energy_eV": {"rev-vdW-DF2": -0.15, "r²SCAN+rVV10": -0.11, "optB88-vdW": -0.15, "RPBE": -0.28, "range": "0.17 eV, 99% of their mean size (0.04 eV without RPBE)", "signs": "agree"}, "rates": {"about": "By transition-state theory, at kT/h over the highest in free energy of the top and the two sides, with no tunnelling, diffusion or count of equivalent paths. Where two fragments meet, a constant is per site, and is to be multiplied by both coverages. The adsorbate's atoms vibrate harmonically on a rigid slab, with imaginary modes and those under 50 cm⁻¹ raised to that, which understates the entropy of what is loosely bound.", "°C": [200, 300, 400], "forward": {"rev-vdW-DF2_zero_point_change_to_the_top_eV": 0.0, "rev-vdW-DF2_prefactor_over_the_top_at_300_°C_per_s": "1.3e+13", "log10_rate_constant_per_s": {"rev-vdW-DF2": [10.9, 11.3, 11.6], "r²SCAN+rVV10": [10.4, 10.9, 11.2], "optB88-vdW": [11.6, 11.9, 12.1], "RPBE": [12.3, 12.4, 12.6], "range": [1.9, 1.5, 1.4], "range_without_RPBE": [1.2, 1.0, 0.9]}}, "backward": {"rev-vdW-DF2_zero_point_change_to_the_top_eV": 0.01, "rev-vdW-DF2_prefactor_over_the_top_at_300_°C_per_s": "1.0e+13", "log10_rate_constant_per_s": {"rev-vdW-DF2": [9.0, 9.7, 10.2], "r²SCAN+rVV10": [8.9, 9.7, 10.2], "optB88-vdW": [9.7, 10.3, 10.7], "RPBE": [9.0, 9.7, 10.2], "range": [0.8, 0.6, 0.5], "range_without_RPBE": [0.8, 0.6, 0.5]}}}, "in_rev-vdW-DF2": {"apart": {"RhCl(CO)*": "Rh to 5 Rh; C to 1 Rh; Cl to 2 Rh", "Rh(CO)*": "Rh to 5 Rh; C to 2 Rh", "Cl*": "Cl to 2 Rh"}, "along_the_path": {"before": {"eV_against_the_top_on_the_structures_mesh": -0.01, "parting_Rh1–Cl4_Å": 2.42, "bonded": "Rh to 5 Rh; Cl to 1 Rh"}, "top": {"eV_against_the_top_on_the_structures_mesh": 0.0, "parting_Rh1–Cl4_Å": 2.56, "bonded": "Rh to 5 Rh; Cl to 1 Rh"}, "after": {"eV_against_the_top_on_the_structures_mesh": -0.18, "parting_Rh1–Cl4_Å": 3.67, "bonded": "Rh to 5 Rh; Cl to 2 Rh"}}, "at_the_top": {"bonds_to_the_slab_Å": {"Rh1–Rh(s)": [2.62, 2.63, 2.69, 2.71, 2.72], "Cl4–Rh(s)": [2.33]}, "own_bonds_Å": {"Rh1–C2": 1.85, "C2–O3": 1.16, "Rh1–Cl4": 2.56}, "bader_charge_e": -0.33, "bader_charges_e": {"Rh1": 0.23, "C2": 0.95, "O3": -1.11, "Cl4": -0.41}, "work_function_eV": {"clean": 5.15, "with_it": 5.49}, "d_band_centre_of_the_bonded_atoms_when_clean_eV": -1.76, "largest_move_of_a_slab_atom_Å": 0.07, "wavenumbers_cm-1": "36i 39 51 82 105 129 155 253 362 413 477 1968", "structure_Å": "Rh1 0.00 0.00 0.84; C2 -0.69 1.18 2.08; O3 -1.16 1.95 2.81; Cl4 0.90 -2.15 1.92; Rh(s) -1.05 0.95 -1.36; Rh(s) 1.06 -0.79 -1.44; Rh(s) 1.38 1.76 -0.66; Rh(s) -0.41 -2.55 0.03; Rh(s) -2.47 -0.80 0.03"}}, "run_times": ["a search for a fragment's poses with the learned potential PET-MAD (76 atoms): 714 s on 16 vCPUs (AMD EPYC).", "a search for a step's saddles with the learned potential PET-MAD (76 atoms): 427 s on 16 vCPUs (AMD EPYC).", "rev-vdW-DF2 search for a saddle and its ends in our DFT code, with the learned potential PET-MAD choosing the steps, 2 runs (76 atoms): 343 to 1,435 s each on 16 vCPUs (AMD EPYC, Intel Xeon).", "rev-vdW-DF2 relaxation of a slab in our DFT code (72 atoms): 34 s on 16 vCPUs (AMD EPYC).", "rev-vdW-DF2 single point on a slab in our DFT code, with a search for lower electronic states, 3 runs (72 to 76 atoms): 25 to 363 s each on 16 vCPUs (AMD EPYC).", "r²SCAN+rVV10 single point on a slab in our DFT code, with a search for lower electronic states, 2 runs (72 to 76 atoms): 122 to 408 s each on 16 vCPUs (AMD EPYC, Intel Xeon).", "optB88-vdW single point on a slab in our DFT code, with a search for lower electronic states, 2 runs (72 to 76 atoms): 38 to 202 s each on 16 vCPUs (AMD EPYC, Intel Xeon).", "RPBE single point on a slab in our DFT code, with a search for lower electronic states, 2 runs (72 to 76 atoms): 29 to 163 s each on 16 vCPUs (AMD EPYC, Intel Xeon).", "searches for saddles and their ends with a learned potential, and not DFT (76 atoms): 19 s on one shared H100.", "rev-vdW-DF2 force constants of an adsorbate by finite differences in our DFT code (76 atoms): 1,348 s on 16 vCPUs (Intel Xeon)."]}